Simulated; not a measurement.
{"formula": "Sr6FeN5", "space_group": "P6_3/mcm", "property": "relaxed structure and formation energy", "method": {"name": "r²SCAN", "program": "dft", "known_error": "On compounds other than oxides and halides in our tests, it missed measured formation enthalpies by 0.06 eV per atom and volumes by 1.6% on average. Its competing phases and elements may have used any of our builds. Put on one zero, their energies agreed within 0.13 meV per atom in nine of ten, but about one magnetic run in fifty ended in another state."}, "notes": ["A learned potential took the relaxation's first steps, and DFT finished it. No distortion of lower symmetry was looked for, except any that an order of spins or orbitals brings, so the crystal may be unstable against one.", "The hull is built from a list of measured and predicted phases of these elements, in the same method. Most of those were relaxed by a learned potential and then loosely by DFT, which in a few left the potential's cell as it was.", "In our tests the cohesive energies of 22 transition metals missed by 0.4 eV per atom on average, and a compound carries its elements' errors in proportion.", "A label such as N1 counts that element's sites, in the structure's order.", "Our list of phases has no other structure of this formula, so none was compared.", "r²SCAN can choose the wrong magnetic order, or give one to a crystal that really has none."], "caution": "Some of these results are doubtful; see the notes after them.", "values": {"formation_energy_eV_per_atom": -0.734, "energy_above_hull_meV_per_atom": 19, "cohesive_energy_eV_per_atom": 4.02, "band_gap_eV": 0.36, "density_g_per_cm3": 4.38, "volume_Å3_per_atom": 20.57, "magnetic_order": "antiferromagnetic", "kind_of_order_is_decided_in_this_method": false, "net_moment_μB_per_formula_unit": 0.0, "dimensions_of_bonding": 3, "is_polar": false, "nearest_neighbours_Å": {"Fe–N": 1.8, "Sr–N": 2.58}, "neighbours": {"Sr": "5 N (2 at 2.58, 1 at 2.74 and 2 at 2.86 Å) [distorted SrN₅ square pyramid]", "Fe": "3 N at 1.80 Å [FeN₃ trigonal plane]", "N1": "6 Sr at 2.58 Å", "N2": "1 Fe at 1.80 Å and 6 Sr (2 at 2.74 and 4 at 2.86 Å)"}, "shortest_distances_of_other_pairs_Å": {"Sr–Fe": 3.11, "Sr–Sr": 3.34}, "lowest_mixture_of_other_formulas": [{"formula": "Sr3FeN3", "space_group": "P6_3/m", "share_of_atoms": 0.583, "formation_energy_eV_per_atom": -0.805, "structure_is_from": "the Materials Project"}, {"formula": "Sr2N", "space_group": "R-3m", "share_of_atoms": 0.25, "formation_energy_eV_per_atom": -0.683, "structure_is_from": "the Materials Project"}, {"formula": "SrN", "space_group": "C2/m", "share_of_atoms": 0.167, "formation_energy_eV_per_atom": -0.679, "structure_is_from": "the Materials Project"}], "energy_above_that_mixture_meV_per_atom": 19}, "structure": {"cell": {"a": 6.606, "c": 13.06}, "sites": [["Sr", "12k", 0.3975, 0, 0.1221], ["Fe", "2a", 0, 0, 0.25], ["N", "4d", "1/3", "2/3", 0], ["N", "6g", 0.727, 0, 0.25]], "relaxed_in": "r²SCAN", "before_relaxation": {"source": "a guess, made by putting other elements into another crystal's structure, and relaxing or resizing it with learned potentials", "space_group": "P6_3/mcm", "cell": {"a": 6.606, "c": 13.085}, "sites": [["Sr", "12k", 0.395, 0, 0.121], ["Fe", "2a", 0, 0, 0.25], ["N", "4d", "1/3", "2/3", 0], ["N", "6g", 0.7293, 0, 0.25]]}}, "notes_on_the_results": {"notes": ["The lowest orders lie so close that the rougher and the final runs rank them differently, so the kind of order isn't decided.", "Through its 5 N, Sr shares a face with 1 Sr, edges with 5 Sr and 1 Fe, and corners with 12 Sr (Sr–N–Sr 105 to 164°) and 1 Fe. Through its 3 N, Fe shares edges with 6 Sr, and corners with 6 Sr.", "The formation energy is relative to fcc Sr (ferromagnetic in r²SCAN, unlike the real metal; the moments lower that metal by about 8 meV per Sr atom), ferromagnetic bcc Fe and N₂ molecules.", "The relaxed crystal is itself among the listed phases, one built by analogy with a form of Ca₆FeN₅.", "A distortion to a lower symmetry shifts atoms by up to 0.09 Å, which is averaged out in the structure that is given.", "Whether the band gap is direct is left open, since the calculated cell, of 48 atoms, is nearly 2 copies of a smaller one, whose bands it folds together.", "Without a U, the gap in r²SCAN of a compound with moments on an open d shell can be several times too narrow."]}, "run_times": {"relaxation_and_ground_state": ["The learned potential PET-OMat, first guess at the structure, which DFT may not use (24 atoms): 13 s on 4 vCPUs (AMD EPYC).", "r²SCAN single point, 2 runs (24 atoms): 14 s (108 k-points, light settings) and 26 s (32 k-points, spin-polarised) on 4 vCPUs (AMD EPYC).", "r²SCAN single point, 26 runs (spin-polarised): from 9 s (24 atoms, 75 k-points, light settings) to 4.4 min (96 atoms, 48 k-points, light settings) on 16 vCPUs (AMD EPYC), summing to 24 min.", "r²SCAN relaxation, 8 runs (spin-polarised): from 23 s (24 atoms, 108 k-points, 5 steps) to 8.7 min (96 atoms, 48 k-points, 6 steps) on 16 vCPUs (AMD EPYC), summing to 22 min.", "r²SCAN single point with band energies, 2 runs (48 atoms, 48 k-points, spin-polarised): 1.8 min (bands at 23 k-points) and 3.8 min (bands at 72 k-points) on 16 vCPUs (AMD EPYC).", "Together these used 14 vCPU-hours."]}}